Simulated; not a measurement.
{"guest": "Cl", "face": "Mo₃Si(110)", "about": "Cl on the face and between the atoms under it. That bears on whether it gathers at the face of a growing film of Mo3Si, or is buried in it. The face was cut from the crystal with a = 4.89 Å, with Si outermost.", "coverage": "1 Cl atom in the cell, or 1.5 on each nm²", "method": "Plane-wave PAW DFT in VASP 6.6.1, with its usual datasets at 450 eV. rev-vdW-DF2 made the structures, from the proposals of the learned potential PET-MAD. RPBE, BEEF-vdW and r²SCAN+rVV10 are single points on those, with all lengths scaled to each one's own lattice. The face is an ideal one, in a small cell with no other defect, and energies are electronic unless they say otherwise. The slab is Mo36Si16, 10.1 Å thick with its lowest 16 atoms held, in a cell of 0.68 nm² by 23.9 Å. Its k-mesh is 3×3 for structures and 4×4 shifted for energies, which are extrapolated from a Gaussian smearing of 0.2 eV, and have a dipole correction. The slab's runs have no spin, and each state was tested for a magnet from one start in rev-vdW-DF2. Against rev-vdW-DF2's, lengths are +0.8% in RPBE, +0.4% in BEEF-vdW, -0.2% in r²SCAN+rVV10. A depth is measured from the surface that a ball of radius 4 Å traces as it rolls over the film's nuclei. An atom is on the face where that is negative, shallow down to 2.15 Å, and deep from there to 4.3 Å.", "search": "PET-MAD relaxed 182 starts of the atom, on the face and under it, and found 5 minima that leave the other atoms on their sites. DFT relaxed the lowest few of each zone, and also started in up to three shallow holes where PET-MAD has no minimum. A zone's state is the lowest that ended there. Any structure in which whole planes of the film had slid was set aside, even if lower, since these values are for the unfaulted film. PET-MAD then tried 20 bands between near minima, and 48 pushes of the atom. A top is the highest saddle that DFT converged on the lowest route that was found between two states, and was followed down on both sides. A route may begin at any site on the face whose depth is less than −0.8 Å, since moves along the face are taken to be easier. A lower state or route may exist, and a hop this near the face needn't have the bulk's barrier. Last, as a test, each buried state with a film atom over 0.6 Å off its clean site was shaken at random, by about 0.08 Å an atom, and relaxed again. One such shake can miss an unstable state.", "known_errors": ["Our check against measurements, mostly quoted ones, had only lone atoms in pure metals, with no halogen and only two on a lattice site. It added the interstitials' zero-point energies. For the deepest H's energy against the enthalpy of solution in the bulk, in 14 cases (H), rev-vdW-DF2 was off by a mean 0.11 eV (24% of their mean size), and by 21% in the changes between them, which met our mark. The first figure is 42% in RPBE, 52% in BEEF-vdW and 23% in r²SCAN+rVV10. For the face's state against the deepest, beside the enthalpy of segregation, in 15 cases (C, S, Si and H), rev-vdW-DF2 was off by a mean 0.29 eV (23% of their mean size), and by 56% in the changes between them, which missed our mark. The first figure is 25% in RPBE, 25% in BEEF-vdW and 30% in r²SCAN+rVV10. Those on a lattice site were off by 0.70 eV (50%) and 0.75 eV (79%), against measurements that we had marked beforehand as weak.", "For the barriers against measured ones, most of which are of diffusion in the bulk and were set beside the inner hop's, in 15 cases (C, H, N and O), rev-vdW-DF2 was off by a mean 0.24 eV (18% of their mean size), and by 34% in the changes between them, which missed our mark. The first figure is 17% in RPBE, 19% in BEEF-vdW and 19% in r²SCAN+rVV10.", "In random samples, the differences between a case's states and tops moved by a mean 0.01 eV (1% of their mean size) and at most 0.10 eV, in 174 cases, with two more k-points each way in rev-vdW-DF2. Lone atoms' formation energies then moved by a mean 0.01 eV (1% of their mean size) and at most 0.14 eV, in 171 cases. The Bader charges' grid wasn't tested.", "Our DFT code, a second code with its own datasets, differed on the energies between states and tops by a mean 0.02 eV (1% of their mean size) and at most 0.14 eV, in 122 cases, and in r²SCAN+rVV10 by a mean 0.02 eV (1% of their mean size) and at most 0.15 eV, in 122 cases. It didn't repeat the formation energies.", "On lattice sites, a larger slab moved those differences in rev-vdW-DF2 by a mean 0.11 eV (13% of their mean size) and at most 0.53 eV, in 18 cases, and the formation energies by a mean 0.09 eV (5% of their mean size) and at most 0.59 eV, in 20 cases.", "Between the atoms, a larger slab moved those differences in rev-vdW-DF2 by a mean 0.08 eV (4% of their mean size) and at most 0.37 eV, in 9 cases, and the formation energies by a mean 0.05 eV (4% of their mean size) and at most 0.20 eV, in 9 cases.", "With three times the starts, on the same potential, 1 of 119 states and 1 of 15 tops were new or over 0.05 eV lower."], "states": {"on the face": {"formation_energy_eV": {"from": "HCl less ½ H2, in the gas", "rev-vdW-DF2": -1.04, "RPBE": -0.61, "BEEF-vdW": -0.9, "r²SCAN+rVV10": -1.02, "range": "0.43 eV, 48% of their mean size", "signs": "agree"}, "in_rev-vdW-DF2": {"depth_Å": -2.23, "height_over_the_clean_face's_outermost_atoms_Å": 1.79, "nearest_neighbours_Å": {"Si": [2.25], "Mo": [2.66]}, "bader_charge_e": -0.66, "largest_move_of_a_film_atom_Å": 0.09, "strain_energy_of_the_film_without_its_guests_on_the_structures_mesh_eV": 0.09, "wavenumbers_cm-1": "87 102 235", "it_and_its_neighbours_Å": "Cl 0.00 0.00 1.79; Si -0.80 -1.17 0.03; Mo 0.11 1.26 -0.55"}}, "shallow": "No minimum was found that leaves the other atoms on their sites. DFT's starts there ended 3 on the face and 1 with one of the film's atoms moved by over 1.5 Å. The lowest structure at that depth, with one of the film's atoms moved by over 1.5 Å, lies +6.41 eV from the state on the face, in rev-vdW-DF2 on the structures' mesh.", "deep": {"formation_energy_eV": {"from": "HCl less ½ H2, in the gas", "rev-vdW-DF2": 7.13, "RPBE": 7.77, "BEEF-vdW": 7.55, "r²SCAN+rVV10": 7.71, "range": "0.64 eV, 8% of their mean size", "signs": "agree"}, "energy_over_that_on_the_face_eV": {"rev-vdW-DF2": 8.17, "RPBE": 8.38, "BEEF-vdW": 8.45, "r²SCAN+rVV10": 8.73, "range": "0.56 eV, 7% of their mean size", "signs": "agree"}, "in_rev-vdW-DF2": {"depth_Å": 3.41, "height_over_the_clean_face's_outermost_atoms_Å": -4.02, "nearest_neighbours_Å": {"Si": [2.07], "Mo": [2.22, 2.28, 2.33]}, "bader_charge_e": -1.07, "largest_move_of_a_film_atom_Å": 0.99, "strain_energy_of_the_film_without_its_guests_on_the_structures_mesh_eV": 4.12, "wavenumbers_cm-1": "245 357 433", "it_and_its_neighbours_Å": "Cl 0.00 0.00 -4.02; Si -0.39 -1.25 -2.42; Mo -1.21 1.50 -5.13; Mo 2.12 0.83 -4.02; Mo 0.58 -1.31 -5.86"}}}, "barriers": {"from the face to the deep state": "Unknown, which doesn't show that it's high. The search hadn't ended after 170 DFT calculations."}, "run_times": ["rev-vdW-DF2 single points on a crystal at several volumes in VASP (8 atoms): 710 s on 16 vCPUs (AMD EPYC).", "RPBE single points on a crystal at several volumes in VASP (8 atoms): 120 s on 16 vCPUs (AMD EPYC).", "BEEF-vdW single points on a crystal at several volumes in VASP (8 atoms): 517 s on 16 vCPUs (Intel Xeon).", "r²SCAN+rVV10 single points on a crystal at several volumes in VASP (8 atoms): 455 s on 16 vCPUs (AMD EPYC).", "a search with the learned potential PET-MAD, 4 runs (52 to 53 atoms): 26 to 2,167 s each on 16 vCPUs (AMD EPYC).", "rev-vdW-DF2 relaxation of a slab in VASP, with the learned potential PET-MAD choosing the steps, 11 runs (52 to 53 atoms): 481 to 5,900 s each on 16 vCPUs (AMD EPYC, Intel Xeon).", "rev-vdW-DF2 single point on a slab in VASP, with Bader's charges by critic2, 4 runs (52 to 53 atoms): 575 to 709 s each on 16 vCPUs (AMD EPYC, Intel Xeon).", "RPBE, BEEF-vdW and r²SCAN+rVV10 single points on a slab in VASP, 3 runs (52 to 53 atoms): 1,900 to 2,957 s each on 16 vCPUs (AMD EPYC, Intel Xeon).", "rev-vdW-DF2 test for spin in VASP (52 atoms): 1,137 s on 16 vCPUs (AMD EPYC).", "rev-vdW-DF2 test for spin, force constants of a guest, and single point without it in VASP, 2 runs (53 atoms): 2,822 to 3,157 s each on 16 vCPUs (AMD EPYC).", "rev-vdW-DF2 search for a saddle in VASP, with the learned potential PET-MAD choosing the steps (53 atoms): 1,714 s on 16 vCPUs (Intel Xeon).", "rev-vdW-DF2 relaxations from a saddle's two sides in VASP, with the learned potential PET-MAD choosing the steps (53 atoms): 4,419 s on 16 vCPUs (Intel Xeon).", "rev-vdW-DF2 band between two minima in VASP, with the learned potential PET-MAD choosing the steps (53 atoms): 20,077 s on 32 vCPUs (Intel Xeon).", "rev-vdW-DF2 relaxation of a molecule, and its single points in four functionals, in VASP, 2 runs (2 atoms): 132 to 182 s each on 16 vCPUs (AMD EPYC)."]}